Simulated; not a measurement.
{"formula": "Pd8Te2S", "space_group": "C2/m", "property": "relaxed structure and formation energy", "method": {"name": "r²SCAN", "program": "dft", "known_error": "On compounds other than oxides and halides in our tests, it missed measured formation enthalpies by 0.06 eV per atom and volumes by 1.6% on average. Its competing phases and elements may have used any of our builds. Put on one zero, their energies agreed within 0.13 meV per atom in nine of ten, but about one magnetic run in fifty ended in another state."}, "notes": ["A learned potential took the relaxation's first steps, and DFT finished it. No distortion of lower symmetry was looked for, except any that an order of spins or orbitals brings, so the crystal may be unstable against one.", "The values with spin–orbit coupling rest on a further run, with no atom moved. All the others leave it out.", "The hull is built from a list of measured and predicted phases of these elements, in the same method. Most of those were relaxed by a learned potential and then loosely by DFT, which in a few left the potential's cell as it was.", "In our tests the cohesive energies of 22 transition metals missed by 0.4 eV per atom on average, and a compound carries its elements' errors in proportion.", "The states at the Fermi level are averaged over about 0.1 eV.", "A label such as Pd1 counts that element's sites, in the structure's order.", "Our list of phases has no other structure of this formula, so none was compared."], "structure": {"cell": {"a": 14.135, "b": 4.278, "c": 6.676, "beta": 114.05}, "sites": [["Pd", "4i", 0.0812, 0, 0.4098], ["Pd", "4i", 0.1708, 0, 0.9596], ["Pd", "4i", 0.3026, 0, 0.7055], ["Pd", "4i", 0.4678, 0, 0.1648], ["Te", "4i", 0.3336, 0, 0.3389], ["S", "2a", 0, 0, 0]], "relaxed_in": "r²SCAN", "before_relaxation": {"source": "a calculated one from the Alexandria database", "space_group": "C2/m", "cell": {"a": 14.201, "b": 4.345, "c": 6.693, "beta": 114.77}, "sites": [["Pd", "4i", 0.0811, 0, 0.4141], ["Pd", "4i", 0.1686, 0, 0.9498], ["Pd", "4i", 0.3042, 0, 0.7087], ["Pd", "4i", 0.4692, 0, 0.1681], ["Te", "4i", 0.3325, 0, 0.3382], ["S", "2a", 0, 0, 0]]}}, "values": {"formation_energy_eV_per_atom": -0.211, "energy_above_hull_meV_per_atom": 82, "cohesive_energy_eV_per_atom": 3.87, "band_gap_eV": 0.0, "states_at_fermi_level_per_eV_per_atom": 0.48, "unenhanced_sommerfeld_coefficient_mJ_per_K2_per_mol_of_atoms": 1.14, "density_g_per_cm3": 10.26, "volume_Å3_per_atom": 16.75, "magnetic_order": "none", "formation_energy_with_spin_orbit_eV_per_atom": -0.202, "band_gap_with_spin_orbit_eV": 0.0, "states_at_fermi_level_with_spin_orbit_per_eV_per_atom": 0.47, "dimensions_of_bonding": 3, "is_polar": false, "nearest_neighbours_Å": {"Pd–S": 2.5, "Pd–Te": 2.6}, "neighbours": {"Pd1": "1 S at 2.50 Å, 2 Te at 2.68 Å and 6 Pd at 2.77 to 3.00 Å", "Pd2": "1 S at 2.54 Å, 3 Te (1 at 2.64 and 2 at 2.91 Å) and 7 Pd at 2.79 to 3.00 Å [PdSTe₃ tetrahedron, uneven bonds, angles 95 to 115°]", "Pd3": "3 Te (1 at 2.66 and 2 at 2.81 Å) and 8 Pd at 2.94 to 3.00 Å", "Pd4": "2 S at 2.53 Å, 1 Te at 2.60 Å and 7 Pd at 2.70 to 3.00 Å [1 more Te at 3.36 Å]", "Te": "9 Pd at 2.60 to 2.91 Å", "S": "8 Pd (2 at 2.50, 4 at 2.53 and 2 at 2.54 Å)"}, "lowest_mixture_of_other_formulas": [{"formula": "Pd5Te", "space_group": "C2/m", "share_of_atoms": 0.423, "formation_energy_eV_per_atom": -0.208, "structure_is_by_analogy": true}, {"formula": "Pd16S7", "space_group": "I-43m", "share_of_atoms": 0.299, "formation_energy_eV_per_atom": -0.315, "structure_is_from": "the Materials Project"}, {"formula": "Pd3Te2", "space_group": "R32", "share_of_atoms": 0.278, "formation_energy_eV_per_atom": -0.398, "structure_is_from": "OQMD"}], "energy_above_that_mixture_meV_per_atom": 82}, "notes_on_the_results": {"notes": ["Through its 1 to 3 Te and 0 to 2 S, each Pd shares edges with 2 to 6 Pd, and corners with 16 to 19 Pd (Pd–S/Te–Pd 67 to 180°).", "The formation energy is relative to fcc Pd (ferromagnetic in r²SCAN, unlike the real metal; the moments lower that metal by about 10 meV per Pd atom), trigonal Te and orthorhombic S₈.", "No lower state came from starting with parallel spins."]}, "run_times": {"relaxation_and_ground_state": ["The learned potential PET-MAD, first guess at the structure, which DFT may not use (11 atoms): 11 s on 4 vCPUs (Intel Xeon).", "r²SCAN single point, 2 runs (11 atoms): 21 s (48 k-points, spin-polarised) and 27 s (192 k-points, light settings) on 4 vCPUs (Intel Xeon).", "r²SCAN single point, 3 runs (11 atoms): from 12 s (192 k-points, spin-polarised, light settings) to 33 s (480 k-points) on 16 vCPUs (Intel Xeon), summing to 61 s.", "r²SCAN relaxation (11 atoms, 243 k-points, 8 steps): 29 s on 16 vCPUs (Intel Xeon).", "r²SCAN single point with band energies (11 atoms, 243 k-points, bands at 338 k-points): 21 s on 16 vCPUs (Intel Xeon).", "r²SCAN single point with density of states (11 atoms, 135 k-points, 1,080-point k-mesh for the density of states): 10 s on 16 vCPUs (AMD EPYC).", "r²SCAN+SOC single point with density of states (11 atoms, 135 k-points, 1,080-point k-mesh for the density of states): 37 s on 16 vCPUs (AMD EPYC).", "Together these used 46 vCPU-minutes."]}}